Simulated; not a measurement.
{"formula": "AgZn2AlSe4", "space_group": "I-42m", "property": "point defect", "of": {"defect": "Zn on Al's site"}, "method": {"name": "HSE06 supercell at one k-point, with the atoms held where r²SCAN left them after a search in PBEsol, and corrected for its size", "program": "VASP 6.6.1, with our DFT code for the band gap and the permittivities, and pydefect 0.10.1 for the correction"}, "notes": ["Charges from +1 to −1 were calculated, in a supercell of 48 atoms whose images lie 10.8 Å apart. There, at one mean-value k-point, away from Γ, VASP relaxed ten defect structures with PBEsol, and then, with r²SCAN, the best at each charge that the defect held. A relaxation stops, often at its first step in the second functional, once it is predicted to gain under 4 meV more in the first or 8 meV in the second, and that gain is counted. One that runs out of steps may have up to 50 meV left. The size correction (after Kumagai and Oba) uses a static permittivity of 9.0 to 9.3 by axis.", "This Zn has no valence electron left to give once the defect's charge is −1, so at +1 the further holes are on the host's atoms. Only the nearest neighbours are listed, so longer bonds may be left out.", "The remaining notes are on the crystal's structure and ground state.", "r²SCAN puts Cu's and Ag's filled d levels too high, so such a compound's gap is typically 0.6 to 1.1 eV too narrow, and can close."], "caution": "Some of these results are doubtful; see the notes after them.", "structure": {"cell": {"a": 5.813, "c": 11.202}, "sites": [["Ag", "2a", 0, 0, 0], ["Zn", "4d", 0, 0.5, 0.25], ["Al", "2b", 0, 0, 0.5], ["Se", "8i", 0.2328, 0.2328, 0.3714]], "relaxed_in": "r²SCAN", "starting_structure": "a calculated one, made by putting other elements into a structure from the Materials Project or the Crystallography Open Database and relaxing it with the learned potential PET-OMat"}, "values": {"host_band_gap_eV": 2.21, "stable_charges": [1, 0, -1], "transition_levels": [{"charges": "+1/0", "above_valence_band_eV": null, "below_conduction_band_eV": null}, {"charges": "0/-1", "above_valence_band_eV": null, "below_conduction_band_eV": null}]}, "ground_state": {"method": "r²SCAN", "program": "our DFT code", "energy_above_hull_meV_per_atom": 10, "magnetic_order": "none"}, "notes_on_the_results": {"notes": ["VASP then ran HSE06 on three of the defect's structures and on the perfect cell, with the atoms held. Those are the states that were stable in r²SCAN or might become so, and the hybrid hasn't tested any other charge. The valence-band top is the perfect cell's highest level, moved by r²SCAN's step from its k-point to the true top, and the gap of 2.2 eV is HSE06's by our DFT code.", "A carrier is widely spread in the hybrid. In so small a cell its exchange with itself and the size correction then make its level too deep, so that isn't settled. In our tests such acceptors came out 0.15 to 0.35 eV deeper than measured.", "As the Fermi level rises through the gap, the defect's charge goes from +1 to 0, then −1. (+1/0) isn't settled, and came out 0.06 eV above the valence-band top and 2.15 eV below the conduction-band bottom. (0/−1) isn't settled, and came out 0.35 eV above the valence-band top and 1.86 eV below the conduction-band bottom.", "Counting from the valence-band top, the study from r²SCAN's energies, in the same gap, has (+1/0) at 0.02 eV; (0/−1) at 0.20 eV.", "At a charge of −1, it has 4 Se at 2.44 Å, where Al had 4 Se at 2.40 Å. At a charge of 0, with one unpaired electron and 43% of the atoms' spin on two Se and one Ag, it has 4 Se at 2.40 to 2.44 Å, where Al had 4 Se at 2.40 Å. At a charge of +1, it has 4 Se at 2.32 to 2.59 Å, where Al had 4 Se at 2.40 Å, and lies 0.6 Å off the site, and 2 Se atoms have moved 0.7 Å off their sites, and two Se have formed a bond of 2.48 Å.", "At a charge of 0 a carrier has a wide orbital, which in so small a cell gains up to 0.12 eV too much by exchange with itself, so it may be bound that much less."], "on_the_method": {"known_error": "This sort of defect wasn't checked systematically, but donors' levels deeper than 0.1 eV were 0.3 eV from measured ones on average, and anion vacancies' 0.5 eV."}}, "run_times": {"this_property": ["Our DFT code, r²SCAN single point (8 atoms, 75 k-points): 8 s on 4 vCPUs (Intel Xeon Platinum 8488C).", "Our DFT code, HSE06 single point with band energies (8 atoms, 75 k-points, bands at 3 k-points): 44 s on 16 vCPUs (Intel Xeon).", "Our DFT code, r²SCAN single point with band energies (8 atoms, 5×5×5 k-mesh, bands at 4 k-points): 10 s on 4 vCPUs (Intel Xeon).", "Our DFT code, r²SCAN DFPT Γ-point phonons, permittivity and Born charges with their ground state (8 atoms, 75 k-points, 7×7×7 k-mesh for the density and further k-points of its own for the field's response): 45 s on 16 vCPUs (AMD EPYC).", "pydefect, finite-size charge corrections, 15 runs: 2 to 3 s each on 4 vCPUs (AMD EPYC), summing to 31 s.", "Its runs, timed or not, include those on the perfect crystal, and the semilocal search for the defect's structures."]}}